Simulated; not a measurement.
{"formula": "NbO2", "space_group": "P4_2/mnm", "property": "lattice thermal conductivity", "of": {"temperature_K": 300}, "method": {"name": "harmonic phonons by finite displacements in r²SCAN", "program": "Our DFT code for the forces and phonopy 4.13 for the interpolation, with our own scripts for the force constants and sums", "known_error": "In our tests of r²SCAN, 11 of 136 crystals with a measured structure had an imaginary mode, and in 7 crystals whose lowest mode was at 20i to 73i cm⁻¹, VASP's lay within 9 cm⁻¹ of it."}, "notes": ["The electrons are smeared by 0.15 eV, which weakens any anomaly that comes from the Fermi surface.", "In a metal an imaginary mode can depend on the functional: in our test on a compound without moments, one of about 70i cm⁻¹ in r²SCAN was a real 75 in PBEsol.", "The k-points can move a metal's low modes far: in our tests a denser mesh raised one by half in one metal, and made a large imaginary one real in another.", "The remaining notes are on the crystal's structure and ground state.", "A real form can lie above another if it is made at high pressure or temperature. DFT can also misrank two forms, as r²SCAN puts rutile above anatase, and hcp Co above bcc."], "caution": "Some of these results are doubtful; see the notes after them.", "values": {"conductivity_W_per_m_K": null}, "structure": {"cell": {"a": 4.94, "c": 2.895}, "sites": [["Nb", "2a", 0, 0, 0], ["O", "4f", 0.2873, 0.2873, 0]], "relaxed_in": "r²SCAN", "starting_structure": "a calculated one from the Materials Project"}, "ground_state": {"method": "r²SCAN", "program": "our DFT code", "energy_above_hull_meV_per_atom": 51, "magnetic_order": "none"}, "notes_on_the_results": {"notes": ["No conductivity was calculated, since the Boltzmann equation needs every phonon to be real.", "The imaginary modes weren't calculated again with more k-points, although too few can make one where the bands are steep.", "There are imaginary modes at 2 of the 7 wavevectors that were calculated. The lowest calculated mode is 140i cm⁻¹ at R. It has 79% of its kinetic energy on Nb and 21% on O. Nb moves furthest. So the crystal, as calculated, would distort at 0 K, unless zero-point motion prevents it. Heat can make such a structure stable, which harmonic phonons can't show.", "The remaining notes are on the crystal's structure and ground state.", "The crystal lies 51 meV per atom above another structure of this formula, one from the Materials Project in space group I4_1/a."]}, "run_times": {"this_property": ["Our DFT code, r²SCAN single point (6 atoms, 1,536 k-points, spin-polarised): 25 s on 4 vCPUs (AMD EPYC).", "Our DFT code, r²SCAN single point, 22 runs (spin-polarised): from 29 s (6 atoms, 1,536 k-points) to 3.9 min (24 atoms, 384 k-points) on 16 vCPUs (AMD EPYC), summing to 35 min.", "phonopy, phonon spectrum and thermal properties from given force constants (6 atoms): 2 s on 4 vCPUs (AMD EPYC).", "phonopy, phonon density of states from given force constants (6 atoms): 1 s on 4 vCPUs (AMD EPYC).", "Together these used 9.3 vCPU-hours."]}}